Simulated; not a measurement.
{"step": "PF2* → PF* + F*", "face": "CoAl(110)", "about": "Part of a network of reactions for the thermal atomic layer deposition of CoAl on itself. The slab was cut from the crystal at rev-vdW-DF2's lattice (a = 2.839 Å), and is 6.2 Å thick, with its lowest 50% of atoms held and Al and Co outermost. It's the face that NiAl and RhAl have lowest in rev-vdW-DF2, and its surface energy is 5% above that of CoAl's own lowest, (210), at the middle of the film's range of chemical potentials. In rev-vdW-DF2's tests of this slab with Cl, CO and an adatom, a finer k-mesh than the energies' moved an energy of adsorption by up to 0.02 eV (0.8%), a wider cell (where the site was the same) by 0.006 eV (0.3%), and more held layers by 0.04 eV (1.9%), where the percentages are of those energies' mean size. The clean slab has no moment in rev-vdW-DF2, but r²SCAN+rVV10 has a magnetic state that is 41 meV an atom lower, which isn't used.", "method": "Plane-wave PAW DFT in our DFT code. rev-vdW-DF2 made the structures and vibrations, from starts that learned potentials proposed, and r²SCAN+rVV10, optB88-vdW and RPBE are single points on those structures. optB88-vdW is close kin to rev-vdW-DF2, so their agreement shows little, and RPBE has no dispersion, so it binds large fragments too weakly. A star marks what is adsorbed. Each fragment is alone in its cell on a clean face, where a film that grows is crowded and rough. Energies are electronic, with no zero-point energy unless they say so. The slab is Al32Co32, with its lowest 32 atoms held, in a cell of 0.91 nm² by 22.5 Å, with a dipole correction. Its k-mesh is 2×2 shifted for structures and 3×3 shifted for energies, which are extrapolated from a Gaussian smearing of 0.2 eV. Each energy had a search for lower electronic states. rev-vdW-DF2's also tested for a magnet, and the other methods have spin only where it found one. Wavenumbers are with the slab held still, so by the reduced mass the stretch of a bond to one of its atoms is too low, by up to about half where that atom is much the lighter. Reactants and products are each at their lowest found, and apart, from runs that aren't among those timed here. Atoms count as bonded within 1.22 times the sum of their covalent radii plus 0.1 Å, and hollows of different stacking aren't told apart.", "search": "The learned potential PET-MAD began 18 scans and 40 guesses with the bonds half made, and refined the lowest, which it also tried at 24 other places. Another learned potential climbed from 32 copies of the lowest tops. DFT tried 1 of the lowest paths, and a lower one may exist. Moves between sites and conformers are taken to be faster than the step. One calculator jumped between all these structures, which is the likely cause of any warning on its trajectory's energy.", "known_errors": ["Against 15 barriers of small molecules on Ru, Rh, Ir and NiAl, derived from measurements (three are those of functionals that match molecular beams, one of them RPBE), the mean absolute error was 0.41 eV (46% of the mean size) in rev-vdW-DF2, 0.50 (55%) in r²SCAN+rVV10, 0.35 (39%) in optB88-vdW and 0.16 (18%) in RPBE. On average rev-vdW-DF2 put the 7 from the gas 0.56 eV (77%) too low, the 5 splittings on the surface 0.29 eV (31%) too low and the 3 recombinations 0.28 eV (22%) too high. In rev-vdW-DF2, 29 differences between them of over 0.2 eV (0.87 on average) were 58% off, and 86% had the right sign. So rev-vdW-DF2 missed our pass mark (0.2 eV and 25%, with differences under 50% off and 85% right in sign). RPBE met it. Trends between faces are barely tested. No measured case had a halogen, a precursor or a large ligand, or was on Mo or a silicide.", "A random 162 steps were searched again on PET-MAD alone, about three times as hard and from another seed. In rev-vdW-DF2 its top was over 0.1 eV lower (about 14% of a typical barrier) in 24, and that much higher in 11. Only 10 of the lower ones were converged saddles that lead to the products, and those were at most 0.5 eV lower.", "As a test of the program alone, VASP made r²SCAN+rVV10 single points on the same structures for 1099 steps of smaller fragments without spin. Its barriers differed from our DFT code's by a mean 0.004 eV (0.6% of their mean size), and by at most 0.03."], "outcome": "The top is a saddle that was converged on DFT's forces, with a negative curvature along its mode. DFT relaxations from its two sides gave the structures before and after it. Those could stop at 0.05 eV/Å, so either may be a shelf and no true minimum.", "top_above_the_reactants_eV": {"rev-vdW-DF2": 0.23, "r²SCAN+rVV10": 0.3, "optB88-vdW": 0.18, "RPBE": 0.33, "range": "0.15 eV, 58% of their mean size (0.12 eV without RPBE)"}, "reaction_energy_eV": {"rev-vdW-DF2": 0.04, "r²SCAN+rVV10": -0.05, "optB88-vdW": -0.01, "RPBE": 0.17, "range": "0.22 eV, of values near zero (0.09 eV without RPBE)", "signs": "differ"}, "rates": {"about": "By transition-state theory, at kT/h over the highest in free energy of the top and the two sides, with no tunnelling, diffusion or count of equivalent paths. Where two fragments meet, a constant is per site, and is to be multiplied by both coverages. The adsorbate's atoms vibrate harmonically on a rigid slab, with imaginary modes and those under 50 cm⁻¹ raised to that, which understates the entropy of what is loosely bound.", "°C": [200, 300, 400], "forward": {"rev-vdW-DF2_zero_point_change_to_the_top_eV": -0.03, "rev-vdW-DF2_prefactor_over_the_top_at_300_°C_per_s": "3.7e+12", "log10_rate_constant_per_s": {"rev-vdW-DF2": [10.4, 10.8, 11.1], "r²SCAN+rVV10": [9.6, 10.2, 10.6], "optB88-vdW": [10.9, 11.2, 11.4], "RPBE": [9.4, 9.9, 10.4], "range": [1.5, 1.3, 1.0], "range_without_RPBE": [1.3, 1.0, 0.8]}}, "backward": {"rev-vdW-DF2_zero_point_change_to_the_top_eV": 0.0, "rev-vdW-DF2_prefactor_over_the_top_at_300_°C_per_s": "1.0e+12", "log10_rate_constant_per_s": {"rev-vdW-DF2": [10.0, 10.3, 10.6], "r²SCAN+rVV10": [8.2, 8.9, 9.4], "optB88-vdW": [9.9, 10.3, 10.5], "RPBE": [10.3, 10.6, 10.8], "range": [2.1, 1.7, 1.4], "range_without_RPBE": [1.8, 1.4, 1.2]}}}, "in_rev-vdW-DF2": {"apart": {"PF2*": "P to 2 Al and 2 Co", "F*": "F to 1 Al and 1 Co", "PF*": "P to 2 Al and 2 Co"}, "along_the_path": {"before": {"eV_against_the_top_on_the_structures_mesh": -0.23, "parting_P2–F3_Å": 1.62, "bonded": "P to 2 Al and 2 Co"}, "top": {"eV_against_the_top_on_the_structures_mesh": 0.0, "parting_P2–F3_Å": 2.16, "bonded": "P to 2 Al and 2 Co; F to 1 Al"}, "after": {"eV_against_the_top_on_the_structures_mesh": -0.14, "parting_P2–F3_Å": 3.1, "bonded": "P to 2 Al and 2 Co; F to 1 Al and 1 Co"}}, "at_the_top": {"bonds_to_the_slab_Å": {"P2–Co(s)": [2.06, 2.06], "P2–Al(s)": [2.56, 2.62], "F3–Al(s)": [1.81]}, "own_bonds_Å": {"F1–P2": 1.59, "P2–F3": 2.16}, "bader_charge_e": -1.06, "bader_charges_e": {"F1": -0.78, "P2": 0.54, "F3": -0.82}, "work_function_eV": {"clean": 5.0, "with_it": 5.36}, "d_band_centre_of_the_bonded_atoms_when_clean_eV": -0.72, "largest_move_of_a_slab_atom_Å": 0.3, "wavenumbers_cm-1": "67i 114 131 138 235 302 330 455 823", "structure_Å": "F1 0.00 0.00 2.98; P2 0.28 -0.20 1.43; F3 1.98 -1.40 1.99; Al(s) 2.12 -1.50 0.19; Al(s) -1.47 1.04 -0.09; Co(s) -0.51 -1.31 -0.12; Co(s) 1.07 0.92 -0.12"}}, "run_times": ["a search for a fragment's poses with the learned potential PET-MAD (67 atoms): 464 s on 16 vCPUs (Intel Xeon).", "a search for a step's saddles with the learned potential PET-MAD (67 atoms): 691 s on 16 vCPUs (AMD EPYC).", "rev-vdW-DF2 search for a saddle and its ends in our DFT code, with the learned potential PET-MAD choosing the steps (67 atoms): 984 s on 16 vCPUs (Intel Xeon).", "rev-vdW-DF2 relaxation of a slab in our DFT code (64 atoms): 17 s on 16 vCPUs (AMD EPYC).", "rev-vdW-DF2 single point on a slab in our DFT code, with a search for lower electronic states, 3 runs (64 to 67 atoms): 11 to 380 s each on 16 vCPUs (AMD EPYC, Intel Xeon).", "r²SCAN+rVV10 single point on a slab in our DFT code, with a search for lower electronic states, 2 runs (64 to 67 atoms): 62 to 74 s each on 16 vCPUs (AMD EPYC).", "optB88-vdW single point on a slab in our DFT code, with a search for lower electronic states, 2 runs (64 to 67 atoms): 23 to 38 s each on 16 vCPUs (AMD EPYC, Intel Xeon).", "RPBE single point on a slab in our DFT code, with a search for lower electronic states, 2 runs (64 to 67 atoms): 15 to 17 s each on 16 vCPUs (AMD EPYC).", "searches for saddles and their ends with a learned potential, and not DFT (67 atoms): 15 s on one shared H100.", "rev-vdW-DF2 force constants of an adsorbate by finite differences in our DFT code (67 atoms): 173 s on 16 vCPUs (AMD EPYC)."]}